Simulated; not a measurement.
{"formula": "YRh3Sn2", "space_group": "P6mm", "property": "optical response and colour of a metal", "method": {"name": "r²SCAN", "program": "dft", "known_error": "In our tests on 21 metals, its reflectance near 633 nm missed the measured one by 4 percentage points in the median, but by 19 to 28 in copper, TiN and AuAl₂, and in an earlier test by 38 in VN."}, "notes": ["The spectrum is that of independent particles, without local fields or spin–orbit coupling. The free electrons' damping isn't calculated, but taken as 0.1 eV. The transitions between bands are smeared by 0.1 eV, and their lifetimes, which would smooth peaks and dips, are left out.", "A reflectance is a flat surface's at normal incidence, and the colour is that of its mirror reflection in daylight. They and ε are means over polarisations. The film is free-standing and has that mean ε, and the sunlight is AM1.5G. The sphere is far smaller than the wavelength, and a value for a range is a mean over photon energy.", "The lowest plasmon is taken as the first energy at which ε₁ rises through zero with an ε₂ under 2, or under 5 if that zero is sharp. The strongest peak of energy loss can lie far higher. Over 8 eV ε₁ often grazes zero, so the plasmon can be many eV wide, and another zero could have counted. Its energy hasn't been tested against measurement."], "values": {"unscreened_plasma_energy_of_free_electrons_eV": 4.49, "least_unscreened_plasma_energy_over_polarisations_eV": 3.0, "polarisation_of_plasmon_and_onset": "along c", "lowest_plasmon_eV": 11.31, "interband_onset_eV": null, "reflectance_percent": {"450 nm": 43, "550 nm": 49, "633 nm": 59, "650 nm": 60}, "permittivity_at_633_nm": {"ε1": -4.5, "ε2": 14}, "interband_ε2": {"0.5 eV": 29, "0.75 eV": 24, "1 eV": 46, "1.25 eV": 30, "1.5 eV": 22, "2 eV": 13, "3 eV": 11, "5 eV": 8.6}, "plasmonic_quality_−ε1/ε2_at_633_nm": 0.31, "colour_CIELAB": {"L*": 77, "a*": 5, "b*": 8, "C*": 9}, "sunlight_absorbed_by_an_opaque_piece_percent": 44, "daylight_through_a_10_nm_film_percent": 36, "width_of_hyperbolic_range_eV": 0.0, "absorption_of_a_small_sphere_in_water_um2_per_um3": {"400 to 700 nm": 18, "700 to 1350 nm": 4.0}, "mean_interband_ε2_from_800_to_2500_nm": 30}, "structure": {"cell": {"a": 5.682, "c": 4.216}, "sites": [["Y", "1a", 0, 0, 0], ["Rh", "3c", 0.5, 0, 0.1962], ["Sn", "2b", "1/3", "2/3", 0.692]], "relaxed_in": "r²SCAN", "starting_structure": "a calculated one, made by putting other elements into a structure from the Materials Project or the Crystallography Open Database and relaxing it with the learned potential PET-OMat"}, "ground_state": {"method": "r²SCAN", "program": "dft", "energy_above_hull_meV_per_atom": 3, "magnetic_order": "none"}, "notes_on_the_results": {"notes": ["The free electrons' plasma energy is 4.49 eV (3.0 across c and 6.5 along c). The plasmon is given for light polarised along c, where the crystal conducts best. That polarisation's ε₁ first rises through zero at 0.84 eV, but with an ε₂ of 57 that is too damped to count as a plasmon. The lowest zero that is sharp, or has little loss, is the plasmon at 11.31 eV.", "Up to 8 eV, the mean ε₂ of the transitions between bands has local peaks of 46 at 1.0 eV and 10 at 4.7 eV. For light polarised along c, the ε₂ of the transitions between bands is already over 1 at 0.3 eV, the lowest energy that is looked at, so no onset is given. A clear window, in which it stays under 1 just above the plasmon, is looked for only where the plasmon lies under 5 eV.", "At 633 nm, by axis, ε is 0.89 + 17i across c and −15 + 10i along c. Depending on the polarisation, it reflects 50% across c and 77% along c, a contrast of 28 points by the unrounded values.", "The absorption of a small sphere of it in water has no strong, clear peak between 0.5 and 5 eV, but rises to 54 μm² per μm³ by 5 eV. The sphere's plasmon needs ε₁ near −3.5 and a small ε₂.", "From 0.97 eV to 3.23 eV, ε₁ is negative for one polarisation and positive for another, and that is the widest of several such stretches. But to count as hyperbolic it has to be larger in size than ε₂ in both, and no such range is 0.05 eV wide. Within that stretch it comes nearest at 1.12 eV, where ε is 12 + 21i across c and −52 + 85i along c."]}, "run_times": {"this_property": ["r²SCAN single point with independent-particle optics (6 atoms, 640 k-points, 101 bands, k·p interpolation between the k-points): 69 s on 4 vCPUs (AMD EPYC)."]}}